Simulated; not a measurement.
{"material": "amorphous B₇₅H₂₅ at 1.286 g/cm³", "nominal_atomic_percent": {"B": 75.0, "H": 25.0}, "how_its_cells_were_made": "Learned potentials (NEPs) cooled 6 melts of about 120 atoms (starting temperature 1700 to 2200 K) at 3.8 to 19 K/ps, at the stated density. Of several coolings of each, the amorphous one of lowest energy was annealed by the learned potential PET-MAD. The amorphous ones were 6 from NEP89. VASP, in r²SCAN+rVV10 without spin, then relaxed each glass's atoms at 0 K. Springs hindered gas molecules from forming while it was hot. The density is an input. So fast a quench leaves far more dangling bonds than a real film has, and the composition may really crystallise or unmix.", "remarks": ["Some of these results are doubtful; see the notes after them."], "cells": 3, "density": {"method": "It's an input.", "g_per_cm3": 1.29}, "pressure": {"method": "The static pressure at that density, in r²SCAN+rVV10 by our DFT code.", "known_error": "It was within 1.5 GPa of VASP's in 19 films. It depends on the quench, and isn't a prediction of a deposited film's stress.", "gpa": -2.0}, "thermal_conductivity": {"method": "Calculated by the harmonic theory of Allen and Feldman, in r²SCAN+rVV10 without spin, by our plane-wave PAW DFT code. That relaxed each cell's atoms again at its volume, to 0.003 eV/Å, and found its force constants by perturbation theory, at 500 eV and the k-point (¼, ¼, ¼). They were interpolated to 4×4×4 wavevectors, with the long-ranged forces of the Born charges. Those forces are left out in cells 2 and 3, and the levels there are smeared by 0.05 eV. A mode's diffusivity sums its couplings to the others by the heat flux, and we gave that sum's delta function a Gaussian's standard deviation of 2 meV, which is four spacings of the lower half of the modes. The modes have Bose–Einstein statistics, and the structure is frozen at every temperature. Anharmonicity, the long free paths of sound waves, any electrons' heat and a film's interfaces are left out.", "known_error": "It failed its check, and can read far too low. For 17 films of silicon nitride, silicon and carbon at room temperature, it gave a median 0.7 of the measured value, and 0.4 to 1.0 for eight in ten. It told them apart no better than one constant does. Hydrogenated silicon came out at a third of the measured value, and a bulk diamond-like carbon at under a tenth. Three carbon films read 0.8 to 1.5 at room temperature, and 0.4 to 0.9 at 100 K.", "numerical_tests": "In tests on ten networks' cells, more k-points moved the value at 300 K by 1% or less, and the Born charges' forces by up to 3%. Twice the atoms raised silicon's by 11%. VASP's force constants, with our own sum, agreed within about 1% in one cell.", "cautions": ["Some of these results are doubtful; see the notes after them."], "at_300_k_w_per_m_k": 0.488, "its_standard_error_over_the_cells": 0.04, "by_cell_at_300_k_w_per_m_k": {"1": 0.507, "2": 0.415, "3": 0.541}, "thermal_diffusivity_at_300_k_mm2_per_s": 0.29, "by_temperature_w_per_m_k": {"100 K": 0.203, "150 K": 0.293, "200 K": 0.37, "250 K": 0.435, "300 K": 0.488, "400 K": 0.561, "500 K": 0.607, "600 K": 0.636}, "notes_on_the_results": {"cautions": ["In every cell, halving or doubling the Gaussian changes the value at 100 K by 20 to 23%.", "Cell 2: Its response to a field was very uneven, or off by over 10% by the program's estimate, so it was run again without the field."]}}, "minimum_thermal_conductivity": {"method": "Cahill and Pohl's formula, for comparison, with the speeds of sound from Voigt's averages of VASP's r²SCAN+rVV10 elastic constants. For those a learned potential proposed how the ions follow a strain.", "known_error": "For 17 films, the value at 300 K was a median 0.75 of the measured one, and 0.55 to 1.5 for eight in ten. It told them apart no better than one constant does.", "longitudinal_and_transverse_speeds_km_per_s": [7.74, 4.92], "at_300_k_w_per_m_k": 1.5, "at_high_temperature_w_per_m_k": 2.0}, "thermodynamics": {"method": "Our harmonic sums over the same r²SCAN+rVV10 modes of our DFT code, at constant volume.", "known_error": "They weren't checked against measurements. They leave out anharmonicity, expansion, the glass transition and the configurational entropy.", "heat_capacity_j_per_g_k": {"100 K": 0.223, "150 K": 0.463, "200 K": 0.751, "250 K": 1.04, "300 K": 1.31, "400 K": 1.72, "500 K": 2.0, "600 K": 2.2}, "vibrational_entropy_at_300_k_j_per_k_and_mole_of_atoms": 6.96, "zero_point_energy_mev_per_atom": 154.0}, "vibrations": {"method": "Our sums over the same harmonic r²SCAN+rVV10 modes and Allen–Feldman diffusivities of our DFT code, with the cells pooled. A participation ratio is 1 where all atoms share a mode's energy equally.", "known_error": "They weren't checked against measurements. In four cells of various glasses, VASP's wavenumbers agreed within about 5 cm⁻¹ (root mean square). So small a cell describes the lowest band poorly, and overstates a localised mode's participation ratio.", "columns": ["per cent of the modes", "their mean diffusivity in mm²/s", "per cent of the conductivity at 300 K", "their mean participation ratio at Γ", "per cent of the infrared intensity at Γ, by the Born charges of cell 1"], "by_wavenumber_per_cm": {"0 to 200": [4.9, 0.989, 37.1, 0.37, 5.5], "200 to 400": [11.2, 0.372, 28.0, 0.34, 11.8], "400 to 600": [19.6, 0.187, 18.1, 0.35, 12.7], "600 to 800": [23.5, 0.148, 11.8, 0.36, 19.1], "800 to 1000": [24.6, 0.092, 4.7, 0.24, 14.1], "1000 to 1200": [6.5, 0.038, 0.3, 0.09, 6.0], "1200 to 1400": [1.0, 0.003, 0.0, 0.03, 8.1], "1400 to 1600": [0.2, 0.003, 0.0, 0.01, 0.0], "1600 to 1800": [0.2, 0.002, 0.0, 0.01, 0.0], "1800 to 2000": [0.3, 0.002, 0.0, 0.01, 7.0], "2000 to 2200": [0.1, 0.0, 0.0, 0.01, 1.1], "2200 to 2400": [0.2, 0.0, 0.0, 0.01, 0.0], "2400 to 2600": [1.0, 0.002, 0.0, 0.02, 5.7], "2600 to 2800": [6.7, 0.003, 0.0, 0.02, 8.9]}}, "notes_on_the_results": {"remarks": ["At this density 3 of the 6 melts ended with a large hole, or with no network that runs through the cell in all three directions, and are left out.", "The cells that count have small voids, as 2% of their volume lies over 2.5 Å from any atom."]}, "run_times": ["r²SCAN+rVV10 relaxation, perturbation theory with a field and Allen–Feldman sums in our DFT code, 2 runs (120 atoms): 527 to 595 s each on 16 vCPUs (AMD EPYC).", "r²SCAN+rVV10 relaxation, perturbation theory and Allen–Feldman sums in our DFT code, 2 runs (120 atoms): 320 to 433 s each on 16 vCPUs (AMD EPYC)."]}